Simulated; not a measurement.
{"what": "The least recoil energy that knocks HfBr₂ off a surface, as in sputtering and in the ion step of plasma atomic layer etching", "surface": "bare monoclinic HfO₂(-111), then modified (O replaced by 2 Br: 7 in the cell, or 5.3 per nm²)", "kick": "It's given to the group HfBr₂, led by its Hf, along the outward normal. All its atoms get the same velocity, whereas a real collision usually hits one. Of a recoil of the Hf alone, only 53% would be the motion of the group as a whole, so its threshold could be quite different.", "series": "Other records change the material, its ending, the modifier, its coverage, the kicked atoms or the angle.", "method": "Born–Oppenheimer molecular dynamics in plane-wave PAW DFT, with r²SCAN in VASP, a cutoff of 400 eV and no dipole correction. It has Γ alone, Gaussian smearing of 0.08 eV, whose free energy it follows, and the PAW files Br, Hf_pv and O.", "search": "The kicked atoms are given one common velocity, and the rest start still, at 0 K. Velocity Verlet moves them on VASP's forces, with no thermostat and a time step that keeps each move under about 0.1 Å. As bonds stretch, the electrons are solved again from spin-polarised starts, and a lower state is taken. A trial near the threshold then goes back to about where that state became the lower. The energy that it still gains is added to the outward motion of the kicked atoms and their ligands. A trial ends once the leading atom has turned back, or has come clear, with whatever it carries, by 2.5 Å more than the covalent radii's sum and at least 4 Å, or by 0.8 Å less once it's over the whole slab and pulled by under 0.2 eV/Å. One that does neither in 1.6 ps or 700 steps, or that nears the slab's next image, counts as not leaving. One that is clear counts as leaving if it has energy to spare. That is its kinetic energy along the normal, less the binding that remains and the numerical drift of the total energy, of which a hot molecule, or one with atoms that weren't kicked, is charged only its rise's share. The binding comes from the slab and the fragment calculated apart, each neutral and as it stands. Kicks are tried until one that takes it off and one that doesn't lie within 6%. That assumes that a stronger kick never does less, which can fail where the atom runs into others or can take them with it. Where that seemed likely, a weaker kick was tried too.", "limits": "This is one site and one direction, and counts only the first flight. What leaves is taken to be neutral, and the electrons stay in their lowest state that was found. Their total spin is free to change, which a real flight may be too quick for, and would then cost more. There are no vibrations, which would spread the threshold, and no spin–orbit coupling, which would lower it for a heavy open-shell atom. It isn't the ion energy at which sputtering begins, since an ion passes on only part of its energy, and that has to be turned outwards.", "check_against_measurements": "Three thresholds in r²SCAN were checked against electron-beam damage. A threshold's largest part is the energy to free an atom, which was checked by 24 elements' cohesive energies, without zero-point or spin–orbit terms. In r²SCAN those are a mean of 0.36 eV (6%) off, and the differences between elements 0.51 eV (25%), of which 94% have the right sign. The three thresholds meet the marks that were set beforehand, and those differences miss theirs, of 20%. Neither check has a surface of this sort, so it's unchecked.", "slab": "Hf₃₆Br₁₄O₆₅, over 131 Å². The slab was cut from the bulk crystal, with 3 trilayers, of which the lowest is held. Its back is bare and relaxed. The modified layer is the lowest, in r²SCAN+rVV10 in our DFT code, of those that learned potentials proposed after 12,239 trial structures. A plasma leaves a layer that is less ordered, and often thicker. Its lattice is r²SCAN+rVV10's, from our DFT code. Its free atoms were relaxed in r²SCAN in VASP, to a largest force of 0.04 eV/Å.", "threshold_in_r²SCAN": {"eV": 11.9, "between_eV": [11.56, 12.2], "found": "where the spare energy vanishes, by interpolation", "the_Hf_leaves_just_above_it_as": "HfBr₃O"}, "doubts": ["Some of these results are doubtful; see the notes after them."], "the_kicked_atoms": {"about": "In r²SCAN, before the kick. Bonds are judged by distance, up to 1.25 times the covalent radii's sum, but none is counted between a compound's cations, and only one for an H on a non-metal. Bader's charges scatter by about 0.1 e between like atoms.", "kicked_mass_Da": 338.3, "depth_of_the_Hf_under_the_highest_atom_Å": 2.07, "bonds_to_the_rest_Å": {"Hf–Br": [2.57, 2.8, 3.64], "Hf–O": [1.9]}, "bonds_within_the_group_Å": {"Hf–Br": [2.5, 2.51]}, "Bader_charges_e": {"the_kicked_Hf": 2.3, "the_whole_group": 1.13, "mean_of_the_atoms_that_hold_it": {"Br": -0.62, "O": -1.2}}, "the_slab's_gap_on_these_k_points_eV": 3.23}, "frozen_removal_energy": {"about": "The energy to take the kicked atoms far away with every atom frozen, theirs and the slab's, as single points on the r²SCAN structure. The slab and the free atoms are each neutral, and each the lowest that a few starting spins led to. The other methods start from r²SCAN's electronic states, and only rVV10 has long-range dispersion. Nothing relaxes, so it's more than a desorption energy.", "eV": {"r²SCAN": 11.18, "r²SCAN+rVV10": 11.6, "PBEsol": 11.12, "RPBE": 9.63, "HSE06": 11.04}, "the_methods": "agree that it costs energy", "spread_eV": 1.97, "spread_%_of_r²SCAN's": 17.6, "moments_in_r²SCAN_μB": {"free HfBr₂": 0, "the slab that is left": 2.0}}, "trials_in_r²SCAN": [{"kick_eV": 10.39, "outcome": "HfBr₃O comes clear, but would fall back", "after_fs": 413, "steps_calculated": 144, "highest_rise_of_the_group's_centre_Å": 4.55, "binding_that_remains_eV": 2.03, "spare_eV": -0.85, "drift_of_the_total_energy_%_of_the_kick": 4.1}, {"kick_eV": 11.56, "outcome": "HfBr₃O comes clear, but would fall back", "after_fs": 386, "steps_calculated": 144, "highest_rise_of_the_group's_centre_Å": 4.85, "kinetic_energy_along_the_normal_eV": 1.93, "binding_that_remains_eV": 1.93, "spare_eV": -0.17, "drift_of_the_total_energy_%_of_the_kick": 4.1}, {"kick_eV": 12.2, "outcome": "HfBr₃O leaves", "after_fs": 366, "steps_calculated": 141, "highest_rise_of_the_group's_centre_Å": 4.9, "kinetic_energy_along_the_normal_eV": 2.31, "binding_that_remains_eV": 1.98, "spare_eV": 0.15, "gained_by_changes_of_spin_state_eV": 0.02, "drift_of_the_total_energy_%_of_the_kick": 3.9}, {"kick_eV": 12.87, "outcome": "HfBr₃O leaves", "after_fs": 329, "steps_calculated": 131, "highest_rise_of_the_group's_centre_Å": 4.7, "kinetic_energy_along_the_normal_eV": 2.68, "binding_that_remains_eV": 1.57, "spare_eV": 0.92, "gained_by_changes_of_spin_state_eV": 0.01, "drift_of_the_total_energy_%_of_the_kick": 3.7}, {"kick_eV": 14.33, "outcome": "HfBr₃O leaves", "after_fs": 322, "steps_calculated": 137, "highest_rise_of_the_group's_centre_Å": 5.05, "kinetic_energy_along_the_normal_eV": 3.19, "binding_that_remains_eV": 1.29, "spare_eV": 1.66, "drift_of_the_total_energy_%_of_the_kick": 4.0}, {"kick_eV": 15.12, "outcome": "HfBr₃O leaves", "after_fs": 342, "steps_calculated": 152, "highest_rise_of_the_group's_centre_Å": 5.52, "kinetic_energy_along_the_normal_eV": 3.35, "binding_that_remains_eV": 2.14, "spare_eV": 0.95, "drift_of_the_total_energy_%_of_the_kick": 4.3}, {"kick_eV": 15.95, "outcome": "HfBr₃O leaves", "after_fs": 367, "steps_calculated": 171, "highest_rise_of_the_group's_centre_Å": 6.1, "kinetic_energy_along_the_normal_eV": 3.46, "binding_that_remains_eV": 1.6, "spare_eV": 1.61, "drift_of_the_total_energy_%_of_the_kick": 3.9}], "the_slowest_flight_that_left": {"about": "In r²SCAN, after the kick of 12.2 eV. The rise, the kinetic energy and the pull are along the normal, for the centre of mass of the kicked atoms with any ligands that hung on them, less any that have broken away. Their moment is that within the PAW spheres, which hold only part of it.", "columns": ["fs", "rise_Å", "kinetic_energy_eV", "the_cell's_potential_energy_eV", "pull_back_eV_per_Å", "moment_μB"], "rows": [[20.04, 0.51, 10.4, 1.42, 5.36, 0.0], [44.04, 1.05, 7.03, 3.83, 6.87, 0.0], [71.81, 1.55, 5.14, 5.34, -0.77, 0.0], [101.64, 2.01, 3.08, 6.02, 3.59, 0.0], [139.95, 2.51, 2.75, 6.56, 0.49, 0.0], [179.47, 3.02, 2.71, 5.99, -0.17, 0.0], [220.09, 3.51, 2.05, 5.91, -2.2, 0.0], [272.49, 4.01, 1.24, 6.45, 1.94, 0.0], [326.73, 4.5, 1.99, 6.46, -1.12, 0.0]], "hardest_pull_eV_per_Å": 6.87, "at_a_rise_of_Å": 1.05, "as_HfBr₃O_comes_clear": {"angle_from_the_normal_deg": 7, "kinetic_energy_of_its_sideways_motion_eV": 0.04, "kinetic_energy_of_its_rotation_and_vibration_eV": 2.74, "kinetic_energy_of_the_slab_eV": 1.1, "largest_move_of_an_atom_of_the_slab_Å": 1.87}}, "tests_of_the_method": {"The frozen removal energy in r²SCAN on a shifted 2×2 mesh": {"eV": 11.19, "difference_eV": 0.01, "difference_%": 0.1}}, "structure": {"about": "In Å, with atoms counted from 0.", "cell": [[11.87, 0.0, 0.0], [-4.945, 11.033, 0.0], [0.0, 0.0, 27.1]], "symbols": ["O", "O", "O", "O", "O", "O", "O", "O", "O", "Hf", "Hf", "Hf", "O", "O", "O", "Hf", "Hf", "Hf", "Hf", "Hf", "Hf", "O", "O", "O", "Hf", "Hf", "Hf", "O", "O", "O", "O", "O", "O", "O", "O", "O", "O", "O", "O", "O", "O", "O", "O", "O", "O", "Hf", "Hf", "Hf", "O", "O", "O", "Hf", "Hf", "Hf", "Hf", "Hf", "Hf", "O", "O", "O", "Hf", "Hf", "Hf", "O", "O", "O", "O", "O", "O", "O", "O", "O", "O", "O", "O", "O", "O", "O", "O", "O", "Hf", "Hf", "Hf", "O", "Hf", "Hf", "Hf", "Hf", "Hf", "Hf", "O", "O", "Hf", "Hf", "Hf", "O", "O", "O", "O", "Br", "O", "Br", "Br", "Br", "Br", "Br", "Br", "Br", "O", "Br", "Br", "Br", "Br", "Br", "Br"], "positions": [[-3.286, 10.529, 2.0], [2.319, 6.852, 2.0], [7.924, 3.174, 2.0], [4.985, 4.093, 2.448], [10.59, 0.416, 2.448], [-0.62, 7.771, 2.448], [4.385, 0.5, 2.553], [5.045, 7.855, 2.553], [-1.22, 4.177, 2.553], [-1.768, 9.662, 2.904], [3.837, 5.984, 2.904], [9.442, 2.306, 2.904], [2.559, 4.306, 2.949], [8.164, 0.628, 2.949], [-3.046, 7.983, 2.949], [3.79, 2.556, 3.16], [4.451, 9.911, 3.16], [-1.815, 6.234, 3.16], [0.645, 3.773, 3.445], [6.25, 0.095, 3.445], [6.91, 7.45, 3.445], [1.771, 1.988, 3.136], [2.431, 9.343, 3.136], [8.036, 5.665, 3.136], [0.579, 0.316, 3.425], [1.239, 7.671, 3.425], [6.844, 3.994, 3.425], [5.826, 2.098, 3.943], [6.486, 9.454, 3.943], [0.221, 5.776, 3.943], [0.09, 9.564, 4.154], [5.695, 5.886, 4.154], [-0.571, 2.208, 4.154], [-2.697, 10.416, 4.492], [2.908, 6.738, 4.492], [8.513, 3.06, 4.492], [3.725, 2.94, 5.08], [4.393, 10.24, 5.131], [-1.866, 6.596, 5.126], [0.995, 3.876, 5.505], [6.673, 0.106, 5.489], [7.299, 7.526, 5.501], [0.23, 0.295, 5.731], [0.899, 7.646, 5.692], [6.509, 3.969, 5.758], [5.449, 2.023, 6.066], [6.172, 9.406, 6.054], [-0.132, 5.709, 6.035], [4.201, 0.392, 6.034], [4.883, 7.799, 6.249], [-1.412, 4.117, 6.289], [0.374, 9.611, 6.182], [5.98, 5.949, 6.276], [-0.28, 2.293, 6.282], [-2.672, 10.918, 6.474], [2.942, 7.181, 6.465], [8.504, 3.485, 6.471], [-1.516, 9.072, 6.639], [4.067, 5.388, 6.586], [9.651, 1.695, 6.574], [2.878, 3.735, 6.787], [8.426, 0.087, 6.737], [-2.801, 7.498, 6.739], [1.731, 1.885, 7.006], [2.362, 9.152, 7.151], [8.05, 5.534, 7.055], [1.62, 5.664, 7.244], [7.251, 1.886, 7.25], [-3.957, 9.289, 7.251], [4.394, 2.736, 7.504], [5.204, 10.272, 7.621], [-1.112, 6.59, 7.624], [6.055, 6.438, 8.367], [-0.217, 2.722, 8.392], [-2.541, 11.051, 8.543], [3.303, 7.167, 8.658], [8.673, 3.608, 8.668], [2.339, 3.731, 8.871], [8.152, -0.05, 8.858], [-3.177, 7.424, 8.837], [1.53, 1.779, 9.136], [2.256, 9.004, 9.258], [7.798, 5.491, 9.122], [0.851, 7.56, 9.419], [1.854, 5.632, 9.304], [7.702, 1.85, 9.415], [-3.557, 9.498, 9.415], [7.754, 1.672, 13.03], [5.207, 10.679, 9.693], [-1.146, 6.978, 9.648], [6.375, 8.879, 9.673], [0.021, 5.174, 9.765], [-1.204, 9.659, 12.076], [5.08, 7.374, 9.835], [-1.343, 3.571, 9.863], [-1.685, 8.931, 10.211], [12.093, 0.25, 9.615], [3.99, 9.028, 10.231], [-2.354, 5.386, 10.137], [0.339, 10.786, 8.741], [-2.206, 1.686, 9.911], [7.613, 0.249, 15.098], [3.321, 5.917, 11.489], [0.574, 2.727, 11.523], [-1.394, 12.199, 11.273], [1.448, 9.542, 11.853], [9.896, -0.033, 12.448], [-0.928, 7.042, 12.473], [7.203, 1.396, 11.232], [6.828, 6.45, 11.572], [5.87, 3.737, 9.819], [-3.779, 9.653, 12.252], [-1.005, 10.186, 14.5], [9.355, 3.65, 12.673], [0.936, 14.206, 13.715]], "held_atoms": [0, 1, 2, 3, 4, 5, 6, 7, 8, 9, 10, 11, 12, 13, 14, 15, 16, 17, 18, 19, 20, 21, 22, 23, 24, 25, 26, 27, 28, 29, 30, 31, 32, 33, 34, 35], "kicked_atoms": [87, 101, 114], "direction_of_the_kick": [0, 0, 1], "moves_of_over_0.2_Å_by_the_end_of_the_trial_at_12.2_eV": {"O 72": [-0.1, -0.27, 0.13], "Hf 85": [0.03, -0.05, -0.31], "Hf 86": [-0.1, -0.07, 0.17], "Hf 87": [-0.13, 0.48, 5.39], "Hf 88": [-0.1, -0.04, 0.19], "Br 101": [2.22, 0.99, 2.97], "Br 102": [-0.02, -0.21, 0.05], "Br 103": [-0.56, 0.1, 0.27], "Br 104": [-0.37, 0.12, 0.04], "Br 105": [-0.06, 0.7, -0.23], "Br 106": [0.09, -0.32, -0.08], "Br 107": [0.52, 0.04, -0.03], "O 108": [-0.52, -0.58, 8.02], "Br 109": [-0.12, -0.21, 0.04], "Br 110": [1.02, -0.78, 1.35], "Br 111": [0.07, -0.37, 0.08], "Br 113": [-2.03, -1.42, 2.89], "Br 114": [1.2, 1.28, 5.73]}}, "notes_on_the_results": {"doubts": ["At 12.2 eV, HfBr₃O came clear with no moment, though it has an odd number of electrons when neutral. So it's probably an ion there, and the binding that remains, 1.98 eV (16% of the kick), includes the cost of making it neutral. As an ion, it may leave after a weaker kick."]}, "run_times": ["r²SCAN relaxation in VASP (115 atoms): 880 s on 32 vCPUs (Intel Xeon).", "single point in VASP (r²SCAN), 11 runs (110 to 115 atoms): 167 to 2,314 s each on 32 vCPUs (AMD EPYC, Intel Xeon).", "single points of a free atom or molecule in VASP, in several spin states (r²SCAN), 8 runs (3 to 5 atoms): 216 to 721 s each on 16 vCPUs (AMD EPYC, Intel Xeon).", "a leg of a r²SCAN trajectory in VASP, 28 runs (115 atoms): 503 to 5,146 s each on 32 vCPUs (AMD EPYC, Intel Xeon).", "single points in VASP (r²SCAN, r²SCAN+rVV10, PBEsol, RPBE), 2 runs (112 to 115 atoms): 318 to 829 s each on 32 vCPUs (AMD EPYC).", "single points of a free atom or molecule in VASP, in several spin states (r²SCAN, r²SCAN+rVV10, PBEsol, RPBE) (3 atoms): 476 s on 16 vCPUs (AMD EPYC).", "r²SCAN single point in VASP, with Bader's charges by critic2 (115 atoms): 212 s on 32 vCPUs (AMD EPYC).", "single points in VASP (r²SCAN, HSE06), 2 runs (112 to 115 atoms): 1,083 to 2,852 s each on 32 vCPUs (AMD EPYC).", "single points of a free atom or molecule in VASP, in several spin states (r²SCAN, HSE06) (3 atoms): 492 s on 16 vCPUs (Intel Xeon)."]}